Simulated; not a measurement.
{"material": "amorphous Ba₂Sc₂O₅ on SiGe₃", "family": "amorphous insulators on silicon, germanium and other cubic channels", "design": {"channel": "SiGe3", "host": "Sc", "guest": "Ba", "share": 0.5, "nitrogen": 0}, "what": "band alignment of amorphous Ba₂Sc₂O₅ and SiGe₃(001), as the mean of 10 stacks", "method": "A stack is periodic, with two abrupt interfaces on SiGe₃(001), and has no native oxide, interlayer or hydrogen. No fixed charge is added. The insulator has just enough extra anions to take the electrons of the faces' cut bonds. The channel is an unstrained, ordered cell of eight atoms, and not a random alloy. The insulator was melted and quenched between the faces by the learned potential PET-MAD, with every mass set to 25 u, under restraints that keep the channel whole, its back bonds free of anions, the anions apart and the film unpolarised. Then r²SCAN relaxed it for up to about eight steps at one k-point, with the channel's inner planes held, and lined up the two sides by the potentials at their atoms. The insulator's edges are medians over 6 cells of the glass alone, which PET-MAD quenched and r²SCAN relaxed. They are from PBE0 with 1/ε∞ of exact exchange, in one snapshot of PET-MAD's zero-point and 300 K vibrations. The channel's edges are HSE06's at r²SCAN's lattice, with the valence edge raised as spin–orbit coupling raises r²SCAN's. The code is our DFT code, but for the channel's lattice and spin–orbit shift and the glass's ε∞, which are VASP's. VASP is version 6.6.1, in our patched build r9 for the channel, and our patched build r10 for the permittivity. Stacks and cells of the glass are tested by their structures, with limits of our own, and those that fail are left out of the means. A stack fails if no chain of bonds leads through its insulator, if it holds a molecule of N₂, or if it partly crystallised. A cell of the glass fails for either of the last two reasons, and also counts as partly crystallised if neighbouring cations' bond-order vectors q₆ overlap by over 0.5 on average. One with a bond between two anions is also run in r²SCAN on 2×2×2 k-points, and fails unless it has a gap of at least 0.5 eV there. Any that fail several tests are counted under only one. The method's own check against measurements was made without these tests. In 1 of the 6 cells of the glass that count, the relaxation stopped with a force of over 0.1 eV/Å left. The largest is 0.17 eV/Å. PET-MAD gives forces in two ways, as the gradient of its energy and by a quicker direct prediction, which needn't agree with it. The glass alone was quenched with the gradient. The stacks, and the glasses in the method's own check against measurements, were quenched with the direct forces. On average, the middles of the stacks' films are 85% as dense as the glass. In 2 of the 10 stacks that count, the potential bends inside the channel as if that had lost electrons to the film. The optical permittivity is from r²SCAN in VASP.", "check_against_measurements": {"summary": "This method failed its check, against internal photoemission from one group on 12 channels and photoemission from seven groups on silicon. Between channels, a change in the insulator's conduction edge over the channel's valence edge was 0.68 eV off (root mean square), where 0.5 was allowed and predicting no change gives 0.70. A change of insulator was 0.69 eV off for electrons, against 0.64, and 0.87 for holes, against 0.92. Without silica, both were about twice as far off as predicting no change. Against internal photoemission, the conduction edges of insulators other than silica lay 0.5 eV too low on silicon, on average, and 0.5 eV too high on germanium. Barriers for holes were 0.7 eV too high on average, and Al₂O₃'s and HfO₂'s on silicon 0.9 to 2.3 eV too high. Nine of the alloy channels weren't compared, SiGe among them. The channel's gap, which the barrier for electrons subtracts, is unchecked, as are the density, the permittivity and the bonds.", "properties": {}}, "caveats": ["The potential feels no long-range field, and it sets where the ions near the interface end up, and so the interface's dipole. Melting eight pairs again in r²SCAN moved their mean barriers by up to 0.7 eV, and the standard errors leave that out.", "A stack has a gap if r²SCAN gives it over 0.3 eV at its one k-point. The others are averaged in, and the mean is unsound if they are the majority.", "By our own rule, a cell is partly crystallised if its cations' strongest Bragg peak is over half a perfect crystal's. Glassy ones have 0.15 to 0.4 of it, and some lie between.", "The hybrid's gaps of these glasses can miss those of real films by about 2 eV either way. Silica's is 9.9 eV against a measured 8.9 (Afanas'ev and Stesmans, 2000)."], "percent_of_stacks_with_a_gap": 70.0, "channel_gap_ev": 0.817, "values": {"electron_barrier_ev": 2.326, "hole_barrier_ev": 1.908, "insulator_gap_ev": 5.052, "density_g_cm3": 4.424, "optical_permittivity": 3.556}, "standard_errors_of_sampling": {"electron_barrier_ev": 0.195, "hole_barrier_ev": 0.141, "insulator_gap_ev": 0.124, "density_g_cm3": 0.077, "optical_permittivity": 0.06}, "standard_deviation_between_stacks_ev": 0.421, "with_the_glass_edges_from": {"r2scan": {"electron_barrier_ev": 1.742, "hole_barrier_ev": 0.832}, "hse06": {"electron_barrier_ev": 1.994, "hole_barrier_ev": 1.501}, "dielectric_dependent_pbe0_at_rest": {"electron_barrier_ev": 2.411, "hole_barrier_ev": 2.026}}, "tests_of_the_structures": {"stacks": {"calculated": 10, "passed": 10}, "cells_of_the_glass": {"calculated": 6, "passed": 6}}, "definitions": "The barrier for holes is the channel's valence edge less the insulator's, and that for electrons is the insulator's conduction edge less the channel's. By our own rule, the glass's valence edge passes over one filled level for every 20 anions, which in oxides usually puts it 0.2 to 0.7 eV under the highest, and with nitrogen can put it further. Its conduction edge passes over up to as many empty levels that are spread over fewer than ten atoms.", "run_times": ["r²SCAN and HSE06 on the channel's crystal in our DFT code (8 atoms): 227 s on 16 vCPUs (AMD EPYC).", "melt and quench of the insulator on the channel with PET-MAD, 10 runs (221 atoms): 769 to 3,725 s each on 16 vCPUs (AMD EPYC).", "r²SCAN relaxation of the stack in our DFT code, 10 runs (221 atoms): 287 to 853 s each on 16 vCPUs (AMD EPYC, Intel Xeon).", "melt, quench and vibrations of the glass with PET-MAD, on its energy's gradient, 6 runs (99 atoms): 3,218 to 3,469 s each on 4 vCPUs (AMD EPYC).", "r²SCAN relaxation of the glass in our DFT code, 6 runs (99 atoms): 123 to 470 s each on 16 vCPUs (AMD EPYC, Intel Xeon).", "levels of the glass in our DFT code, once with HSE06 and twice with dielectric-dependent PBE0, 6 runs (99 atoms): 305 to 366 s each on 16 vCPUs (AMD EPYC)."]}